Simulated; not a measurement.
{"formula": "Sr4Fe4O11", "space_group": "Cmmm", "property": "dielectric response", "method": {"name": "r²SCAN+U (U = 2.5 eV on Fe) finite displacements for the vibrations and the Born charges, by forces and Berry phases, and PBEsol+U (U = 3.5 eV on Fe) perturbation theory for the electronic permittivity, at 0 K, in its magnetic order", "program": "dft", "known_error": "In our tests on magnetic insulators, nearly all with a U, PBEsol's electronic permittivity on its own structures was typically 17% above the measured one (17 crystals, whose mean errors ran from 5 to 40%), and in CrN, where it stood in as it does here, both permittivities were about 35% above those of one measured film."}, "notes": ["The indices and the reflectance, at normal incidence, hold well below the gap and above the vibrations, and the polarisability is by Clausius and Mossotti's relation. A single permittivity is a mean over directions, and the single index and the reflectance follow from the mean electronic permittivity. The principal indices are listed lowest first, and the birefringence is their spread.", "Tensors have x along a and y in the plane of a and b, and a Born tensor is that of the atom at its site's listed position, with a row for each direction of the field. An element's sites are numbered in the structure's order.", "The listed frequencies are harmonic, at Γ and transverse, with each degenerate set given once. Stability away from Γ wasn't calculated.", "The remaining notes are on the crystal's structure and ground state.", "In our tests on oxides, the gap in r²SCAN with a U missed measured ones by 0.5 eV on average, and was about as often too wide as too narrow.", "r²SCAN+U can choose the wrong magnetic order, or give one to a crystal that really has none."], "caution": "Some of these results are doubtful; see the notes after them.", "values": {"static_permittivity": 32.0, "electronic_permittivity": 9.46, "ionic_permittivity": 22.5, "refractive_index": 3.08, "principal_refractive_indices": [2.68, 3.246, 3.266], "birefringence": 0.586, "reflectance_below_the_gap": 0.259, "electronic_polarisability_Å3_per_formula_unit": 40.8, "static_permittivity_tensor": [[22.6, 0, 0], [0, 34.7, 0], [0, 0, 38.7]], "electronic_permittivity_tensor": [[7.18, 0, 0], [0, 10.7, 0], [0, 0, 10.5]], "born_charges_e": [{"site": "Sr1", "mean": 2.55, "tensor": [[3.16, 0, 0], [0, 1.65, 0], [0, 0, 2.85]]}, {"site": "Sr2", "mean": 2.5, "tensor": [[2.14, 0, 0], [0, 2.42, 0], [0, 0, 2.93]]}, {"site": "Sr3", "mean": 2.49, "tensor": [[2.59, 0, 0], [0, 2.93, 0], [0, 0, 1.96]]}, {"site": "Fe1", "mean": 5.24, "tensor": [[5.06, -0.74, 0], [0.57, 5.33, 0], [0, 0, 5.33]]}, {"site": "Fe2", "mean": 3.68, "tensor": [[1.61, 0, 0], [0, 4.76, 0], [0, 0, 4.67]]}, {"site": "O1", "mean": -1.65, "tensor": [[-2.42, 0, 0], [0, -1.32, 0], [0, 0, -1.22]]}, {"site": "O2", "mean": -3.12, "tensor": [[-4.44, 0, 0], [0, -2.5, 0], [0, 0, -2.42]]}, {"site": "O3", "mean": -2.5, "tensor": [[-1.56, 0.22, -0.19], [0.05, -2.98, 1.5], [-0.15, 1.51, -2.95]]}], "infrared_active_frequencies_cm-1": [78, 104, 109, 121, 127, 131, 165, 172, 180, 181, 217, 220, 238, 240, 261, 265, 303, 326, 339, 345, 395, 398, 417, 421, 548, 557, 575, 586, 693], "permittivity_that_each_adds": [0.86, 0.83, 0.0, 0.77, 2.65, 0.14, 1.21, 0.65, 0.42, 0.05, 0.38, 0.06, 5.19, 5.13, 0.05, 0.1, 0.73, 1.25, 0.04, 0.1, 0.05, 0.07, 0.0, 0.01, 0.15, 0.39, 0.65, 0.58, 0.02], "other_optical_frequencies_cm-1": [115, 134, 135, 145, 174, 174, 184, 215, 227, 246, 250, 272, 274, 338, 343, 364, 413, 432, 434, 469, 476, 480, 518, 610, 693], "highest_polar_longitudinal_frequency_cm-1": 701}, "structure": {"cell": {"a": 7.689, "b": 10.996, "c": 5.48}, "sites": [["Sr", "2a", 0, 0, 0], ["Sr", "2b", 0.5, 0, 0], ["Sr", "4j", 0, 0.2589, 0.5], ["Fe", "4e", 0.25, 0.25, 0], ["Fe", "4h", 0.2529, 0, 0.5], ["O", "2c", 0.5, 0, 0.5], ["O", "4i", 0, 0.271, 0], ["O", "16r", 0.2237, 0.1195, 0.2628]], "relaxed_in": "r²SCAN+U (U = 2.5 eV on Fe)", "starting_structure": "a measured one from the Crystallography Open Database"}, "ground_state": {"method": "r²SCAN+U", "program": "dft", "energy_above_hull_meV_per_atom": 0, "magnetic_order": "antiferromagnetic"}, "notes_on_the_results": {"notes": ["Perturbation theory here doesn't take r²SCAN with spin, so the electronic permittivity is PBEsol+U's, on the same structure. HSE06 gave no electronic permittivity. The response to a field didn't converge with the k-points of our usual mesh, and no finer one was run. So PBEsol stood in for HSE06, with a U of 3.5 eV on Fe. In our tests PBEsol+U's value was 8 to 34% above HSE06's in seven magnets, and 81% in one with a narrow gap, so it doesn't compare well with another crystal's in HSE06.", "Of the 22.5 that the ions add to the mean permittivity, 5.19 comes from the vibration at 238 cm⁻¹ (kinetic energy 49% Fe, 38% O and 13% Sr), 5.13 from that at 240 cm⁻¹ (47% O and 44% Fe) and 2.65 from that at 127 cm⁻¹ (81% Sr and 12% O). The lowest vibration that adds 0.1 or more is at 78 cm⁻¹ (91% Sr), and adds 0.86. The polar vibrations' mean frequency, weighted by what each adds and taken over inverse squares, is 174 cm⁻¹.", "The lowest optical vibration's kinetic energy is 91% Sr, and the highest one's 91% O.", "With so narrow a gap the electronic permittivity can be far off.", "Whether it has a gap depends on its magnetic state, since it is a metal in at least one other that was tried.", "The structure's symmetry forbids piezoelectricity.", "For comparison, the crystal was relaxed again and calculated wholly in PBEsol, with a U of 3.5 eV on Fe. Its volume there is 1.5% smaller. That gives a mean electronic permittivity of 9.49 and a static one of 36.8, with the lowest vibration at 69 cm⁻¹. That relaxation, and any run in PBEsol with phonons or Berry phases, count in this record's times, but not in its values."]}, "run_times": {"this_property": ["r²SCAN+U finite-difference Γ-point phonons with their ground state (38 atoms, 48 k-points, spin-polarised): 46 min on 16 vCPUs (AMD EPYC).", "r²SCAN+U single point with Berry-phase polarisation, 24 runs (38 atoms, 140 k-points, spin-polarised): 4.7 to 14 min each on 16 vCPUs, summing to 3.3 h.", "HSE06 single point (38 atoms, 16 k-points, spin-polarised): 11 min on 16 vCPUs (AMD EPYC).", "HSE06 DFPT permittivity and Born charges with their ground state (38 atoms, 16 k-points, spin-polarised): 44 min on 32 vCPUs (AMD EPYC).", "PBEsol+U single point, 2 runs (38 atoms, 24 k-points, spin-polarised): 21 to 27 s each on 4 vCPUs (AMD EPYC).", "PBEsol+U single point, 3 runs (38 atoms, 96 k-points, spin-polarised): 17 to 25 s each on 16 vCPUs, summing to 64 s.", "PBEsol+U search for the lowest filling of the orbitals (38 atoms, 8 k-points, spin-polarised, light settings): 51 s on 4 vCPUs (AMD EPYC).", "PBEsol+U single point with band energies, 6 runs (38 atoms, 96 k-points, spin-polarised): from 20 s (bands at 8 k-points) to 59 s (bands at 80 k-points) on 16 vCPUs (AMD EPYC), summing to 3.6 min.", "PBEsol+U DFPT permittivity and Born charges with their ground state (38 atoms, 96 k-points, 480-point k-mesh for the field's response in a reduced basis, spin-polarised): 27 min on 32 vCPUs (Intel Xeon).", "PBEsol+U relaxation (38 atoms, 54 k-points, spin-polarised, 6 steps): 23 s on 16 vCPUs (AMD EPYC).", "PBEsol+U DFPT Γ-point phonons, permittivity and Born charges with their ground state (38 atoms, 96 k-points, 576-point k-mesh for the field's response in a reduced basis, spin-polarised): 2.4 h on 32 vCPUs (Intel Xeon).", "Together these used 184 vCPU-hours."]}}